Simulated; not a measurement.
{"series": "Core levels after a step on hydroxylated hexagonal La₂O₃(0001), with 10.0 OH per nm²: Zr(NEtMe)₄ loses one NEtMe after another, the first as it arrives from the gas", "what_changes": "the number of ligands already lost", "about": "These values are gathered from the members' own records, and the series may have further members that aren't given here. A pair of members is compared in the methods that have both. The methods disagree on it if two put it in opposite orders, each by more than any stated margin, and it's otherwise too close to tell if one is within that margin. Signs are counted likewise. A percentage is null where the mean size is within the margin. Agreement between methods doesn't show that they're right.", "quantities": [{"quantity": "Zr 3d5/2 binding energy from the clean face's vacuum level, in eV", "methods_and_checks": ["Plane-wave PAW DFT in VASP 6.6.1, as the difference of total energies with and without a core hole, corrected on a surface for the hole's periodic images. Each functional takes the same structure, which r²SCAN+rVV10 in our DFT code relaxed, mostly from a learned potential's proposal. Each element's binding energies are tied to one measured line, so the functionals' agreement on their size shows little, and it's their changes between members that test them. The runs have a frozen core, and on our test molecules r²SCAN's 2p shifts of Al, Si, P and S were on average 6 to 7% larger than all-electron PySCF's, by up to 0.6 eV, and some metals' were off by as large a share or more. A small shift whose initial- and final-state parts nearly cancel can be off by a larger one. A member with unlike atoms of an element gives the sort that its note names. Unless the quantity names an element, that atom can be of another element from one member to the next, as the one that binds comes first. Outside metals each face has its own zero, its vacuum level, so a change of binding energy between faces includes that of their potentials, and spectra wouldn't show it as it stands. Members can differ in their site and coverage, and their own records have the known errors."], "members": [{"member": "0", "note": "3d5/2 of Zr in C9H24N3Zr, bonded to 3 N, and to 2 O of the surface; its own record has a doubt; its sort is unchecked against measurements. Its energy was slow to settle, as La₂O₃'s is without a hole too.", "r²SCAN": 184.04, "HSE06": 184.02, "PBEsol": 183.71}, {"member": "1", "note": "3d5/2 of Zr in C6H16N2Zr, bonded to 2 N, and to 3 O of the surface; its own record has a doubt; its sort is unchecked against measurements. Its energy was slow to settle, as La₂O₃'s is without a hole too.", "r²SCAN": 183.7, "HSE06": 183.68, "PBEsol": 183.41}], "agreement": {"margin": 0.1, "all methods": {"on_each_member's_sign": {"agree": 2, "disagree": 0}, "on_each_pair's_order": {"agree": 1, "disagree": 0}}, "HSE06 against r²SCAN": {"on_each_member's_sign": {"agree": 2, "disagree": 0}, "on_each_pair's_order": {"agree": 1, "disagree": 0}, "mean_difference": -0.02, "mean_absolute_difference_as_percent_of_the_mean_size": 0.0, "mean_absolute_difference_in_changes_between_members_as_percent_of_their_mean_size": 0.0}, "PBEsol against r²SCAN": {"on_each_member's_sign": {"agree": 2, "disagree": 0}, "on_each_pair's_order": {"agree": 1, "disagree": 0}, "mean_difference": -0.31, "mean_absolute_difference_as_percent_of_the_mean_size": 0.2, "mean_absolute_difference_in_changes_between_members_as_percent_of_their_mean_size": 11.8}}}, {"quantity": "N 1s binding energy from the clean face's vacuum level, in eV", "methods_and_checks": ["Plane-wave PAW DFT in VASP 6.6.1, as the difference of total energies with and without a core hole, corrected on a surface for the hole's periodic images. Each functional takes the same structure, which r²SCAN+rVV10 in our DFT code relaxed, mostly from a learned potential's proposal. Each element's binding energies are tied to one measured line, so the functionals' agreement on their size shows little, and it's their changes between members that test them. The runs have a frozen core, and on our test molecules r²SCAN's 2p shifts of Al, Si, P and S were on average 6 to 7% larger than all-electron PySCF's, by up to 0.6 eV, and some metals' were off by as large a share or more. A small shift whose initial- and final-state parts nearly cancel can be off by a larger one. A member with unlike atoms of an element gives the sort that its note names. Unless the quantity names an element, that atom can be of another element from one member to the next, as the one that binds comes first. Outside metals each face has its own zero, its vacuum level, so a change of binding energy between faces includes that of their potentials, and spectra wouldn't show it as it stands. Members can differ in their site and coverage, and their own records have the known errors."], "members": [{"member": "0", "note": "1s of N in C9H24N3Zr, bonded to 2 C and Zr; its own record has a doubt; its sort is unchecked against measurements. Its energy was slow to settle, as La₂O₃'s is without a hole too.", "r²SCAN": 401.14, "HSE06": 401.19, "PBEsol": 401.29}, {"member": "1", "note": "1s of N in C6H16N2Zr, bonded to 2 C and Zr; its own record has a doubt; its sort is unchecked against measurements. Its energy was slow to settle, as La₂O₃'s is without a hole too.", "r²SCAN": 400.77, "HSE06": 400.82, "PBEsol": 400.93}], "agreement": {"margin": 0.1, "all methods": {"on_each_member's_sign": {"agree": 2, "disagree": 0}, "on_each_pair's_order": {"agree": 1, "disagree": 0}}, "HSE06 against r²SCAN": {"on_each_member's_sign": {"agree": 2, "disagree": 0}, "on_each_pair's_order": {"agree": 1, "disagree": 0}, "mean_difference": 0.05, "mean_absolute_difference_as_percent_of_the_mean_size": 0.0, "mean_absolute_difference_in_changes_between_members_as_percent_of_their_mean_size": 0.0}, "PBEsol against r²SCAN": {"on_each_member's_sign": {"agree": 2, "disagree": 0}, "on_each_pair's_order": {"agree": 1, "disagree": 0}, "mean_difference": 0.155, "mean_absolute_difference_as_percent_of_the_mean_size": 0.0, "mean_absolute_difference_in_changes_between_members_as_percent_of_their_mean_size": 2.7}}}, {"quantity": "C 1s binding energy from the clean face's vacuum level, in eV", "methods_and_checks": ["Plane-wave PAW DFT in VASP 6.6.1, as the difference of total energies with and without a core hole, corrected on a surface for the hole's periodic images. Each functional takes the same structure, which r²SCAN+rVV10 in our DFT code relaxed, mostly from a learned potential's proposal. Each element's binding energies are tied to one measured line, so the functionals' agreement on their size shows little, and it's their changes between members that test them. The runs have a frozen core, and on our test molecules r²SCAN's 2p shifts of Al, Si, P and S were on average 6 to 7% larger than all-electron PySCF's, by up to 0.6 eV, and some metals' were off by as large a share or more. A small shift whose initial- and final-state parts nearly cancel can be off by a larger one. A member with unlike atoms of an element gives the sort that its note names. Unless the quantity names an element, that atom can be of another element from one member to the next, as the one that binds comes first. Outside metals each face has its own zero, its vacuum level, so a change of binding energy between faces includes that of their potentials, and spectra wouldn't show it as it stands. Members can differ in their site and coverage, and their own records have the known errors."], "members": [{"member": "0", "note": "1s of C in C9H24N3Zr, bonded to 2 H, N and C; its own record has a doubt; its sort is unchecked against measurements. Its energy was slow to settle, as La₂O₃'s is without a hole too.", "r²SCAN": 289.43, "HSE06": 289.48, "PBEsol": 289.4}, {"member": "1", "note": "1s of C in C6H16N2Zr, bonded to 3 H and N; its own record has a doubt; its sort is unchecked against measurements. Its energy was slow to settle, as La₂O₃'s is without a hole too.", "r²SCAN": 289.03, "HSE06": 289.07, "PBEsol": 288.97}], "agreement": {"margin": 0.1, "all methods": {"on_each_member's_sign": {"agree": 2, "disagree": 0}, "on_each_pair's_order": {"agree": 1, "disagree": 0}}, "HSE06 against r²SCAN": {"on_each_member's_sign": {"agree": 2, "disagree": 0}, "on_each_pair's_order": {"agree": 1, "disagree": 0}, "mean_difference": 0.045, "mean_absolute_difference_as_percent_of_the_mean_size": 0.0, "mean_absolute_difference_in_changes_between_members_as_percent_of_their_mean_size": 2.5}, "PBEsol against r²SCAN": {"on_each_member's_sign": {"agree": 2, "disagree": 0}, "on_each_pair's_order": {"agree": 1, "disagree": 0}, "mean_difference": -0.045, "mean_absolute_difference_as_percent_of_the_mean_size": 0.0, "mean_absolute_difference_in_changes_between_members_as_percent_of_their_mean_size": 7.5}}}, {"quantity": "shift from the substrate's own line, of a surface atom that the species has changed, in eV", "methods_and_checks": ["Plane-wave PAW DFT in VASP 6.6.1, as the difference of total energies with and without a core hole, corrected on a surface for the hole's periodic images. Each functional takes the same structure, which r²SCAN+rVV10 in our DFT code relaxed, mostly from a learned potential's proposal. Each element's binding energies are tied to one measured line, so the functionals' agreement on their size shows little, and it's their changes between members that test them. The runs have a frozen core, and on our test molecules r²SCAN's 2p shifts of Al, Si, P and S were on average 6 to 7% larger than all-electron PySCF's, by up to 0.6 eV, and some metals' were off by as large a share or more. A small shift whose initial- and final-state parts nearly cancel can be off by a larger one. A member with unlike atoms of an element gives the sort that its note names. Unless the quantity names an element, that atom can be of another element from one member to the next, as the one that binds comes first. Outside metals each face has its own zero, its vacuum level, so a change of binding energy between faces includes that of their potentials, and spectra wouldn't show it as it stands. Members can differ in their site and coverage, and their own records have the known errors."], "members": [{"member": "0", "note": "1s of surface O bonded to 2 La, and to Zr of the species; its own record has a doubt; its sort is unchecked against measurements. Its energy was slow to settle, as La₂O₃'s is without a hole too.", "r²SCAN": 0.63, "HSE06": 0.65, "PBEsol": 0.54}, {"member": "1", "note": "1s of surface O bonded to 2 La, and to Zr of the species; its own record has a doubt; its sort is unchecked against measurements. Its energy was slow to settle, as La₂O₃'s is without a hole too.", "r²SCAN": 0.35, "HSE06": 0.38, "PBEsol": 0.28}], "agreement": {"margin": 0.1, "all methods": {"on_each_member's_sign": {"agree": 2, "disagree": 0}, "on_each_pair's_order": {"agree": 1, "disagree": 0}}, "HSE06 against r²SCAN": {"on_each_member's_sign": {"agree": 2, "disagree": 0}, "on_each_pair's_order": {"agree": 1, "disagree": 0}, "mean_difference": 0.025, "mean_absolute_difference_as_percent_of_the_mean_size": 5.1, "mean_absolute_difference_in_changes_between_members_as_percent_of_their_mean_size": 3.6}, "PBEsol against r²SCAN": {"on_each_member's_sign": {"agree": 2, "disagree": 0}, "on_each_pair's_order": {"agree": 1, "disagree": 0}, "mean_difference": -0.08, "mean_absolute_difference_as_percent_of_the_mean_size": 16.3, "mean_absolute_difference_in_changes_between_members_as_percent_of_their_mean_size": 7.1}}}]}